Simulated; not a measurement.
{"formula": "C15H12Cl2O2", "space_group": "P-1", "property": "Bader charges", "method": {"name": "r²SCAN+rVV10, with Bader's analysis of the density", "program": "our DFT code", "known_error": "In our tests on over 100 crystals, our DFT code's and VASP's mean charges of an element differed by 0.01 e in the median, and by about 0.3 e at most, in perchlorates, where our DFT code's match a calculation with all the electrons."}, "notes": ["Sites are numbered by element in the order of the structure's list, and are given only where an element's atoms differ by 0.05 e or more.", "A Bader charge is not an oxidation state: in a salt it's usually smaller, and in an alloy it also counts how the atoms share the space.", "Our own script averages the atoms' charges, and gives any maximum of the density on a bond between two like atoms of a non-metal or metalloid to those atoms.", "The remaining notes are on the crystal's structure and ground state.", "In a crystal of molecules, the gap in r²SCAN+rVV10 was typically 35 to 45% narrower than by G₀W₀ in our tests."], "structure": {"cell": {"a": 5.912, "b": 8.713, "c": 13.185, "alpha": 91.31, "beta": 94.14, "gamma": 110.33}, "sites": [["C", "2i", 0.0219, 0.3876, 0.3003], ["C", "2i", 0.0654, 0.679, 0.6095], ["C", "2i", 0.0739, 0.5049, 0.7468], ["C", "2i", 0.0951, 0.1014, 0.6324], ["C", "2i", 0.1666, 0.1606, 0.7425], ["C", "2i", 0.1706, 0.9669, 0.882], ["C", "2i", 0.2496, 0.6404, 0.5682], ["C", "2i", 0.254, 0.4591, 0.7057], ["C", "2i", 0.2632, 0.8594, 0.9311], ["C", "2i", 0.267, 0.0416, 0.7948], ["C", "2i", 0.3406, 0.5311, 0.6159], ["C", "2i", 0.351, 0.337, 0.753], ["C", "2i", 0.4496, 0.1026, 0.196], ["C", "2i", 0.4526, 0.8255, 0.8912], ["C", "2i", 0.4582, 1.0062, 0.7567], ["H", "2i", -0.0126, 0.7601, 0.5716], ["H", "2i", 0.0023, 0.156, 0.7771], ["H", "2i", 0.0215, 0.9931, 0.9123], ["H", "2i", 0.1616, 0.356, 0.2656], ["H", "2i", 0.1719, 0.0374, 0.4586], ["H", "2i", 0.1891, 0.8027, 0.9994], ["H", "2i", 0.3207, 0.6938, 0.4985], ["H", "2i", 0.3054, 0.1326, 0.2275], ["H", "2i", 0.4026, 0.3677, 0.8341], ["H", "2i", 0.4827, 0.4986, 0.5838], ["H", "2i", 0.4662, 0.9392, 0.3117], ["H", "2i", 0.5132, 0.3399, 0.7173], ["O", "2i", 0.1352, 0.9877, 0.3864], ["O", "2i", 0.2412, 0.1295, 0.5672], ["Cl", "2i", 0.0332, 0.5694, 0.1376], ["Cl", "2i", 0.4289, 0.3097, 0.0498]], "relaxed_in": "r²SCAN+rVV10", "starting_structure": "a measured one from the Crystallography Open Database"}, "values": {"mean_charges_e": {"C": 0.11, "H": 0.11, "O": -1.24, "Cl": -0.26}, "charges_of_unlike_sites_e": {"C1": 0.01, "C2": -0.02, "C3": 0.02, "C4": 1.65, "C5": 0.05, "C6": -0.02, "C7": -0.02, "C8": 0.01, "C9": 0.02, "C10": -0.03, "C11": -0.04, "C12": 0.03, "C13": 0.01, "C14": 0.03, "C15": -0.03, "H1": 0.05, "H2": 0.06, "H3": 0.05, "H4": 0.07, "H5": 0.65, "H6": 0.08, "H7": 0.06, "H8": 0.07, "H9": 0.06, "H10": 0.05, "H11": 0.09, "H12": 0.03}, "mean_basin_volumes_Å3": {"C": 9.8, "H": 6.0, "O": 17.1, "Cl": 29.5}}, "ground_state": {"method": "r²SCAN+rVV10", "program": "our DFT code", "energy_above_hull_meV_per_atom": 187, "magnetic_order": "none"}, "notes_on_the_results": {"notes": ["The remaining notes are on the crystal's structure and ground state.", "Its volume ends 7% smaller than in the measured structure from which it began. The calculation leaves out thermal and zero-point expansion."]}, "run_times": {"this_property": ["Our DFT code, r²SCAN+rVV10 single point with Bader charges (62 atoms, 72 k-points): 52 s on 16 vCPUs (AMD EPYC)."]}}